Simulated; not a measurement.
{"material": "amorphous Zn₇₄Ga₂₆ oxide", "nominal_atomic_percent": {"Ga": 12.21, "O": 53.05, "Zn": 34.74}, "how_its_cells_were_made": "The learned potential PET-MAD-S 1.6 cooled 6 melts of about 98 atoms (starting temperature 2700 to 3100 K) at 60 to 69 K/ps, with its pressure corrected to DFT's, to 45% of their starting temperature, and then to 300 K in a few ps. VASP, in r²SCAN+rVV10 without spin, then relaxed each glass's atoms and volume at 0 K. Springs kept the hot anions from pairing. So fast a quench leaves more disorder than a real glass has, and the composition may really crystallise or unmix.", "cells": 6, "density": {"method": "The volume that VASP's r²SCAN+rVV10 gave after the learned potential's quench.", "known_error": "It was 4% from the measured density (root mean square) in 45 oxide glasses and dense films.", "g_per_cm3": 5.42}, "thermal_conductivity": {"method": "Calculated by the harmonic theory of Allen and Feldman, in r²SCAN+rVV10 without spin, by our plane-wave PAW DFT code. That relaxed each cell's atoms again at its volume, to 0.003 eV/Å, and found its force constants by perturbation theory, at 500 eV and Γ. They were interpolated to 4×4×4 wavevectors, with the long-ranged forces of the Born charges. A mode's diffusivity sums its couplings to the others by the heat flux, and we gave that sum's delta function a Gaussian's standard deviation of 0.95 to 0.98 meV, which is four spacings of the lower half of the modes. The modes have Bose–Einstein statistics, and the structure is frozen at every temperature. Anharmonicity, the long free paths of sound waves, any electrons' heat and a film's interfaces are left out.", "known_error": "It usually reads low, and it failed its check on films. For about 55 bulk oxide glasses at room temperature, it gave a median 0.8 of the measured value, and 0.65 to 1.1 for eight in ten. About a quarter of those were measured as diffusivities, which we multiplied by our own heat capacities. For 19 oxide and nitride films the median was 0.8 too, but that range was 0.5 to 1.6, and it predicted the changes between one laboratory's films no better than assuming none. In–Zn and In–Ga–Zn oxides read 0.45 to 0.75, and no oxide of Hf or Zr could be checked. Other temperatures are nearly unchecked, and the cold values can be much lower still, as Si₃N₄'s was at 100 K.", "numerical_tests": "In tests on three to fourteen oxide cells each, other k-points, a higher cutoff or HSE06 moved the value at 300 K by under 2%. Twice the atoms moved Al₂O₃'s by 2%, and SiO₂'s by −1 ± 8%. VASP's force constants, with our own sum, agreed within 3% in two cells.", "cautions": ["Some of these results are doubtful; see the notes after them."], "at_300_k_w_per_m_k": 0.781, "its_standard_error_over_the_cells": 0.01, "by_cell_at_300_k_w_per_m_k": {"1": 0.782, "2": 0.783, "3": 0.733, "4": 0.806, "5": 0.815, "6": 0.767}, "thermal_diffusivity_at_300_k_mm2_per_s": 0.291, "by_temperature_w_per_m_k": {"100 K": 0.479, "150 K": 0.606, "200 K": 0.688, "250 K": 0.743, "300 K": 0.781, "400 K": 0.827, "500 K": 0.851, "600 K": 0.866}, "notes_on_the_results": {"cautions": ["In cell 3, the Bragg reflections are near or over our limit for a glass, so there may be some crystalline order."]}}, "minimum_thermal_conductivity": {"method": "Cahill and Pohl's formula, for comparison, with the speeds of sound from Voigt's averages of VASP's r²SCAN+rVV10 elastic constants. For those a learned potential proposed how the ions follow a strain.", "known_error": "For about 75 oxides and nitrides, the value at 300 K was a median 1.0 times the measured one, and 0.7 to 1.6 for eight in ten. Such cells' Young's moduli average about a fifth under the measured ones, so the speeds are probably a tenth low.", "longitudinal_and_transverse_speeds_km_per_s": [5.2, 2.57], "at_300_k_w_per_m_k": 0.96, "at_high_temperature_w_per_m_k": 1.1}, "thermodynamics": {"method": "Our harmonic sums over the same r²SCAN+rVV10 modes of our DFT code, at constant volume.", "known_error": "They weren't checked against measurements. They leave out anharmonicity, expansion, the glass transition and the configurational entropy.", "heat_capacity_j_per_g_k": {"100 K": 0.234, "150 K": 0.33, "200 K": 0.403, "250 K": 0.457, "300 K": 0.495, "400 K": 0.543, "500 K": 0.57, "600 K": 0.587}, "vibrational_entropy_at_300_k_j_per_k_and_mole_of_atoms": 22.7, "zero_point_energy_mev_per_atom": 61.3}, "vibrations": {"method": "Our sums over the same harmonic r²SCAN+rVV10 modes and Allen–Feldman diffusivities of our DFT code, with the cells pooled. A participation ratio is 1 where all atoms share a mode's energy equally.", "known_error": "They weren't checked against measurements. In four cells of various glasses, VASP's wavenumbers agreed within about 5 cm⁻¹ (root mean square). So small a cell describes the lowest band poorly, and overstates a localised mode's participation ratio.", "columns": ["per cent of the modes", "their mean diffusivity in mm²/s", "per cent of the conductivity at 300 K", "their mean participation ratio at Γ", "per cent of the infrared intensity at Γ, by the Born charges of every cell"], "by_wavenumber_per_cm": {"0 to 50": [1.9, 0.79, 6.4, 0.15, 0.3], "50 to 100": [10.5, 0.433, 19.5, 0.32, 1.2], "100 to 150": [13.9, 0.397, 23.4, 0.37, 2.0], "150 to 200": [10.0, 0.357, 14.7, 0.4, 3.3], "200 to 250": [8.5, 0.297, 10.0, 0.4, 4.4], "250 to 300": [7.2, 0.192, 5.2, 0.36, 5.9], "300 to 350": [6.3, 0.151, 3.4, 0.28, 8.5], "350 to 400": [4.9, 0.162, 2.7, 0.21, 14.6], "400 to 450": [5.1, 0.183, 2.9, 0.19, 14.4], "450 to 500": [6.1, 0.184, 3.2, 0.2, 13.0], "500 to 550": [6.2, 0.179, 2.9, 0.21, 10.4], "550 to 600": [5.8, 0.167, 2.3, 0.18, 8.2], "600 to 650": [5.1, 0.159, 1.8, 0.16, 5.6], "650 to 700": [4.6, 0.117, 1.1, 0.12, 4.7], "700 to 750": [2.7, 0.073, 0.3, 0.06, 2.4], "750 to 800": [0.9, 0.028, 0.0, 0.03, 0.9], "800 to 850": [0.2, 0.007, 0.0, 0.02, 0.2]}}, "dielectric_response": {"method": "Perturbation theory in r²SCAN+rVV10 by our DFT code, on a shifted 2×2×2 mesh, with the ions' part from the harmonic modes at Γ. One soft mode can dominate that part in a cell, so these are medians over every cell.", "known_error": "These weren't themselves checked against measurements. In 356 oxide cells both constants were a median 2% above those of a method in VASP, whose static constant erred by about 25% against measured oxides. That one was 1.6 to 1.8 times too high for five of nine films with much La or Zr, and only 0.4 to 0.6 of the four highest measured constants, those of Nb₂O₅, SrTa₂O₆, LaLuO₃ and a bismuth borate.", "electronic_dielectric_constant": 4.0, "static_dielectric_constant": 12.8, "mean_born_charges_e": {"Ga": 2.82, "O": -2.03, "Zn": 2.1}}, "run_times": ["r²SCAN+rVV10 relaxation, perturbation theory with a field and Allen–Feldman sums in our DFT code, 6 runs (98 to 100 atoms): 538 to 695 s each on 16 vCPUs (AMD EPYC, Intel Xeon)."]}